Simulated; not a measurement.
{"formula": "Cu2MnSnTe2S2", "space_group": "C2", "property": "effective masses", "method": {"name": "r²SCAN without spin–orbit coupling or phonons, as the bare bands' conductivity masses, averaged over each edge's carriers at 300 K", "program": "The DFT code and BoltzTraP2 26.3.1", "known_error": "We have no test on magnets, whose masses depend strongly on the functional."}, "notes": ["A carrier's mass is the harmonic mean over directions.", "The distance to the next band is the least at one k-point, among the states within 0.1 eV of the edge.", "Spin–orbit coupling on its heavy atoms can change the masses markedly.", "The moments are held in their order, which a real crystal may have lost at 300 K. Another order, even of nearly the same energy, can halve or double a heavy mass.", "The remaining notes are on the crystal's structure and ground state.", "r²SCAN can choose the wrong magnetic order, or give one to a crystal that really has none."], "caution": "Some of these results are doubtful; see the notes after them.", "structure": {"cell": {"a": 12.873, "b": 5.808, "c": 5.839, "beta": 116.17}, "sites": [["Cu", "4c", 0.2499, 0, 0.3007], ["Mn", "2a", 0, 0.4508, 0], ["Sn", "2b", 0, 0.0262, 0.5], ["Te", "4c", 0.1405, 0.7433, 0.8964], ["S", "4c", 0.1335, 0.2531, 0.3818]], "relaxed_in": "r²SCAN", "starting_structure": "a calculated one from the Open Quantum Materials Database"}, "values": {"electron_mass_mₑ": 0.19, "electron_masses_by_direction_mₑ": {"at 14° from a": 0.14, "along b": 0.21, "at 14° from the normal to the ab plane": 0.29}, "electron_density_of_states_mass_mₑ": 0.17, "effective_density_of_conduction_states_at_300_K_per_cm3": 1.8e+18, "distance_to_the_next_conduction_band_of_its_spin_eV": 0.92, "hole_mass_mₑ": 0.8, "hole_masses_by_direction_mₑ": {"at 10° from a": 0.41, "along b": 0.93, "at 10° from the normal to the ab plane": 4.1}, "hole_density_of_states_mass_mₑ": 1.2, "effective_density_of_valence_states_at_300_K_per_cm3": 3.2e+19, "distance_to_the_next_valence_band_of_its_spin_eV": 0.02}, "ground_state": {"method": "r²SCAN", "program": "dft", "energy_above_hull_meV_per_atom": 72, "magnetic_order": "antiferromagnetic"}, "notes_on_the_results": {"notes": ["The gap of these bands, 0.35 eV, is well under HSE06's, 0.97, but HSE06 can overstate the gaps of such compounds, so either may be the nearer.", "The real crystal may be a metal, without these band edges.", "The magnetic cell is twice as large as the crystal's primitive cell. That folds the bands, so the next band can be the same one, brought from another wavevector.", "The remaining notes are on the crystal's structure and ground state.", "Without a U, the gap in r²SCAN of a compound with moments on an open d shell can be several times too narrow."]}, "run_times": {"this_property": ["r²SCAN single point with band energies, 6 runs (16 atoms, 240 k-points, spin-polarised): from 53 s (bands at 46 k-points) to 2.9 min (bands at 320 k-points) on 16 vCPUs (AMD EPYC), summing to 12 min.", "BoltzTraP2, band interpolation and Boltzmann transport (16 atoms, 8 bands, 656 irreducible k-points): 25 s on 4 vCPUs (AMD EPYC).", "Together these used 3.3 vCPU-hours."]}}